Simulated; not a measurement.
{"formula": "BaSrZn2O2Se2", "space_group": "P3m1", "property": "point defect", "of": {"defect": "N on O's site", "site": ["O", "1c", "2/3", "1/3", 0.9285]}, "method": {"name": "r²SCAN supercell at one k-point, searched from several starting structures in PBEsol, corrected for its size, and set against HSE06's band edges", "program": "VASP 6.6.1, with our DFT code for the band edges and the permittivity, and pydefect 0.10.1 for the correction", "known_error": "Twenty-four acceptors' levels were 0.26 eV from measured ones on average, and mostly too deep; formation energies were 0.5 eV off for Schottky and Frenkel pairs, nearly all in halides, and a like calculation of neutral oxygen vacancies was 0.8 eV off."}, "notes": ["Charges from +1 to −1 were calculated, in a supercell of 56 atoms whose images lie 10.8 Å apart. There, at one mean-value k-point, away from Γ, VASP relaxed twelve defect structures with PBEsol, and then, with r²SCAN, the best at each charge that the defect held. A relaxation stops, often at its first step in the second functional, once it is predicted to gain under 4 meV more in the first or 8 meV in the second, and that gain is counted. One that runs out of steps may have up to 50 meV left. The size correction (after Kumagai and Oba) uses a static permittivity of 9.0 to 11.9 by axis. Of two sites it is on the one that is lowest at a charge of −1, by 0.10 eV in PBEsol. Its other charges were started only there, and on another site its levels may differ.", "N₂ and O₂ are taken as no richer than at 1000 K and 1 bar, and all else is at 0 K.", "Each charge's spin was chosen at a k-point that splits degenerate levels, and in PBEsol unless another came close there, so a higher one may be the true one. Only the nearest neighbours are listed, so longer bonds may be left out. HSE06 often makes so wide a gap too narrow, by a few tenths of an eV or, in the widest, by over 2 eV, so levels may lie further from one edge or both than is given, and one just inside the true gap may be missed. The edges' error also passes into the formation energies of charged states, and of those with a shallow or localised carrier.", "The remaining notes are on the crystal's structure and ground state.", "The gap in r²SCAN is typically 20 to 30% too narrow, by our tests."], "structure": {"cell": {"a": 4.091, "c": 12.048}, "sites": [["Ba", "1a", 0, 0, 0], ["Sr", "1b", "1/3", "2/3", 0.4996], ["Zn", "1c", "2/3", "1/3", 0.2891], ["Zn", "1c", "2/3", "1/3", 0.7716], ["O", "1c", "2/3", "1/3", 0.4456], ["O", "1c", "2/3", "1/3", 0.9285], ["Se", "1a", 0, 0, 0.6974], ["Se", "1b", "1/3", "2/3", 0.2145]], "relaxed_in": "r²SCAN", "starting_structure": "a calculated one from the Open Quantum Materials Database"}, "values": {"host_band_gap_eV": 3.14, "stable_charges": [1, 0, -1], "transition_levels": [{"charges": "+1/0", "above_valence_band_eV": 0.56, "below_conduction_band_eV": 2.58}, {"charges": "0/-1", "above_valence_band_eV": 1.83, "below_conduction_band_eV": 1.3}], "formation_energy_with_fermi_level_at_valence_band_top_eV": {"+1": 2.42, "0": 2.97, "-1": 4.8}, "formation_energy_with_fermi_level_in_mid_gap_eV": 2.97, "growth_for_these_energies": {"favours_the_defect": "most", "chemical_potentials_from_elements_at_0_K_eV": {"N": -1.03, "O": -3.27}, "in_equilibrium_with": ["the phases into which the crystal would decompose, in its place", "N₂ gas at 1000 K and 1 bar", "elemental Zn", "solid ZnO from the Materials Project"]}, "unpaired_electrons": {"+1": 2, "0": 1, "-1": 0}, "capture_of_a_carrier": {"charge_before": -1, "captures": "hole", "zero_phonon_line_eV": 1.83, "relaxation_energy_eV": 0.52, "mean_phonon_energy_meV": 31, "huang_rhys_factor": 16.5, "classical_barrier_to_nonradiative_capture_eV": 0.84, "emission_peak_if_radiative_eV": 1.32, "emission_width_at_300_K_eV": 0.41}}, "ground_state": {"method": "r²SCAN", "program": "our DFT code", "energy_above_hull_meV_per_atom": 24, "magnetic_order": "none"}, "notes_on_the_results": {"notes": ["Aligned by the mean electrostatic potential, HSE06's valence-band top lies 0.39 eV below r²SCAN's, and its conduction-band bottom 0.18 eV above r²SCAN's, whose gap is 2.57 eV with the supercell's settings. Unless it is said below, a deep level stays put while those edges move, so its depth changes by that edge's shift.", "At a charge of −1, it has 1 Zn at 1.86 Å and 3 Ba at 2.50 Å, where O had 1 Zn at 1.89 Å and 3 Ba at 2.51 Å. At a charge of 0, with one unpaired electron and 81% of the atoms' spin on one N, it has 1 Zn at 1.90 Å and 3 Ba at 2.53 to 2.66 Å, where O had 1 Zn at 1.89 Å and 3 Ba at 2.51 Å. At a charge of +1, with two unpaired electrons and 79% of the atoms' spin on one N, it has 1 Zn at 1.92 Å and 3 Ba at 2.73 Å, where O had 1 Zn at 1.89 Å and 3 Ba at 2.51 Å.", "These energies put the crystal 24 meV per atom above its competing phases of other formulas, which is within the functional's error, so it is taken as level with them, which narrows the chemical potentials' range or fixes them.", "At a charge of −1 the defect can capture a hole from the valence-band top, which frees 1.83 eV. The atoms then move, by 2.6 amu^½ Å in mass-weighted distance, and give 0.52 eV to phonons, so the emission peaks at 1.32 eV. Of that relaxation, 0.20 eV is the correction for the cell's size, mostly for the ions' polarisation beyond it. The motion and its forces are only those within the cell. By the forces that set off that motion, the phonons' mean energy is 31 meV, and so the Huang–Rhys factor is 16. That makes the band 0.30 eV wide at half its height in the cold, and 0.41 eV at 300 K. The two states' parabolas cross 0.84 eV up, which is the classical barrier to capture without light. Any error in HSE06's gap passes into these energies. Stiff modes rule the phonons' mean energy, so the Huang–Rhys factor is a lower bound. In our tests in GaN, this method's emission peaks were 0.15 to 0.9 eV too low."]}, "run_times": {"this_property": ["Our DFT code, r²SCAN single point (8 atoms, 72 k-points): 9 s on 4 vCPUs (AMD EPYC).", "Our DFT code, HSE06 single point (8 atoms, 72 k-points): 26 s on 16 vCPUs (AMD EPYC).", "Our DFT code, r²SCAN single point with band energies (8 atoms, 144 k-points, bands at 4 k-points): 9 s on 4 vCPUs (AMD EPYC).", "Our DFT code, r²SCAN DFPT Γ-point phonons, permittivity and Born charges with their ground state (8 atoms, 144 k-points, further k-points of its own for the field's response): 45 s on 16 vCPUs (AMD EPYC).", "pydefect, finite-size charge corrections, 12 runs: 2 to 3 s each on 4 vCPUs (AMD EPYC), summing to 33 s.", "Its runs, timed or not, include those on the perfect crystal, and any on an element, but not those behind its hull of competing phases."]}}